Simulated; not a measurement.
{"formula": "Pb(XeF2)3(AsF6)2", "space_group": "C2/m", "property": "relaxed structure and formation energy", "method": {"name": "r²SCAN+rVV10", "program": "dft", "known_error": "On layered crystals in our tests, it missed measured formation enthalpies by 0.08 eV per atom and volumes by 1.9% on average; but in 131 F-rich crystals, r²SCAN+rVV10, mostly without a U, made every volume smaller than the measured one, by 6% on average. Its competing phases and elements may have used any of our builds. Put on one zero, their energies agreed within 0.13 meV per atom in nine of ten, but about one magnetic run in fifty ended in another state."}, "notes": ["A learned potential took the relaxation's first steps, and DFT finished it. No distortion of lower symmetry was looked for, except any that an order of spins or orbitals brings, so the crystal may be unstable against one.", "The values with spin–orbit coupling rest on a further run, with no atom moved. All the others leave it out.", "The hull is built from a list of measured and predicted phases of these elements, in the same method. Most of those were relaxed by a learned potential and then loosely by DFT, which in a few left the potential's cell as it was.", "Without spin–orbit coupling, which lowers free atoms of Tl, Pb, Bi and Po, the cohesive energy is too high.", "A label such as As1 counts that element's sites, in the structure's order.", "Our list of phases has no other structure of this formula, so none was compared.", "Without spin–orbit coupling, the gap in r²SCAN+rVV10 of a halide of Tl or Pb is typically about 10% too narrow.", "With spin–orbit coupling a gap in r²SCAN+rVV10 is usually too narrow, so it needn't be nearer the real one than the gap without."], "caution": "Some of these results are doubtful; see the notes after them.", "structure": {"cell": {"a": 12.213, "b": 12.174, "c": 10.644, "beta": 99.15}, "sites": [["Pb", "4i", 0.213, 0, 0.7176], ["As", "4e", 0.25, 0.25, 0], ["As", "4i", 0.2977, 0, 0.3944], ["Xe", "2a", 0, 0, 0], ["Xe", "2b", 0, 0.5, 0], ["Xe", "8j", 0.0562, 0.2398, 0.3353], ["F", "4i", 0.033, 0, 0.8196], ["F", "4i", 0.1787, 0, 0.4749], ["F", "4i", 0.2067, 0, 0.2527], ["F", "4i", 0.3781, 0, 0.5465], ["F", "4i", 0.4118, 0, 0.3192], ["F", "4i", 0.4145, 0, 0.8221], ["F", "8j", 0.0767, 0.1503, 0.6319], ["F", "8j", 0.1266, 0.2373, 0.0601], ["F", "8j", 0.1775, 0.3061, 0.8629], ["F", "8j", 0.1914, 0.325, 0.309], ["F", "8j", 0.2025, 0.3579, 0.5995], ["F", "8j", 0.2306, 0.1172, 0.9326]], "relaxed_in": "r²SCAN+rVV10", "before_relaxation": {"source": "a measured one from the Crystallography Open Database", "space_group": "C2/m", "cell": {"a": 12.25, "b": 12.28, "c": 11.04, "beta": 98.74}, "sites": [["Pb", "4i", 0.2141, 0, 0.7211], ["As", "4e", 0.25, 0.25, 0], ["As", "4i", 0.3, 0, 0.3969], ["Xe", "2a", 0, 0, 0], ["Xe", "2b", 0, 0.5, 0], ["Xe", "8j", 0.0549, 0.2397, 0.3362], ["F", "4i", 0.0392, 0, 0.8288], ["F", "4i", 0.1914, 0, 0.4892], ["F", "4i", 0.2012, 0, 0.2693], ["F", "4i", 0.3892, 0, 0.5337], ["F", "4i", 0.405, 0, 0.3131], ["F", "4i", 0.4087, 0, 0.8336], ["F", "8j", 0.0728, 0.1441, 0.6374], ["F", "8j", 0.1383, 0.2256, 0.0707], ["F", "8j", 0.1635, 0.3022, 0.8812], ["F", "8j", 0.1856, 0.3319, 0.3147], ["F", "8j", 0.2017, 0.3607, 0.5981], ["F", "8j", 0.2349, 0.124, 0.9296]]}}, "values": {"formation_energy_eV_per_atom": -1.795, "energy_above_hull_meV_per_atom": 0, "cohesive_energy_eV_per_atom": 2.84, "band_gap_eV": 3.34, "gap_is_direct": true, "least_direct_gap_eV": 3.34, "density_g_per_cm3": 4.65, "volume_Å3_per_atom": 16.27, "magnetic_order": "none", "formation_energy_with_spin_orbit_eV_per_atom": -1.786, "band_gap_with_spin_orbit_eV": 3.22, "least_direct_gap_with_spin_orbit_eV": 3.23, "dimensions_of_bonding": 2, "is_polar": false, "nearest_neighbours_Å": {"As–F": 1.71, "Xe–F": 2.01, "Pb–F": 2.47}, "neighbours": {"Pb": "10 F at 2.47 to 2.92 Å", "As1 and As2": "6 F at 1.71 to 1.80 Å [AsF₆ octahedron, angles 86 to 93°]", "Xe1, Xe2 and Xe3": "2 F at 2.01 to 2.03 Å (178 to 180° apart)", "F1, F6, F7 and F10": "1 Xe at 2.01 to 2.03 Å and 1 Pb at 2.47 to 2.60 Å (Xe–F–Pb 135 to 151°)", "F2 and F12": "1 As at 1.77 to 1.80 Å and 1 Pb at 2.55 to 2.68 Å (As–F–Pb 118 to 145°)", "F3, F5, F8, F9 and F11": "1 As at 1.71 to 1.74 Å", "F4": "1 As at 1.75 Å and 1 Pb at 2.92 Å (As–F–Pb 104°)"}, "lowest_mixture_of_other_formulas": [{"formula": "AsXeF7", "space_group": "P2_1/c", "share_of_atoms": 0.75, "formation_energy_eV_per_atom": -1.781, "structure_is_from": "OQMD"}, {"formula": "PbF4", "space_group": "I4_1/amd", "share_of_atoms": 0.208, "formation_energy_eV_per_atom": -2.106, "structure_is_from": "OQMD"}, {"formula": "Xe", "space_group": "P6_3/mmc", "share_of_atoms": 0.042, "formation_energy_eV_per_atom": -0.171, "structure_is_from": "the Materials Project"}], "energy_above_that_mixture_meV_per_atom": -13}, "measured": ["Measured at an unlisted temperature: a = 12.250 Å, b = 12.280 Å, c = 11.040 Å and β = 98.74° (Tramsek et al., Solid State Sciences 4, 9, 2002; COD 1535564). The relaxed volume is 4.8% smaller. In the measured cell, the relaxed fractional coordinates put every atom within 0.29 Å of its measured place. One As atom's 6 nearest F in the measured crystal lie at a mean of 1.70 Å, and in the relaxed one the same atoms lie at a mean of 1.74 Å. Either the calculation or the measurement may be at fault, since published coordinates are often much less sure than the cell."], "notes_on_the_results": {"notes": ["Through its 10 F, Pb shares an edge with 1 As, and corners with 2 As. Through its 6 F, As1 shares corners with 2 Pb. Through its 6 F, As2 shares an edge with 1 Pb. That count leaves out Xe.", "The strongest bonds, judged by their lengths, form layers, and the shortest contact between those is F–F at 2.68 Å.", "The formation energy is relative to fcc Pb, grey As, Xe atoms and F₂ molecules.", "The PbF₄ in the mixture lies 33 meV per atom below a measured form, which is in space group I4/mmm (COD 1528583).", "The relaxed crystal is itself among the listed phases, one from the Materials Project, and the Materials Project or the COD lists a sample in its space group.", "No moments survive from a start with parallel spins.", "The band gap is direct, at the zone-boundary point k = (0, 0, 0.5). Here k is in the reciprocal axes of the conventional cell.", "Its band edges weren't searched for again with spin–orbit coupling, so its gap with that may be too wide."]}, "run_times": {"relaxation_and_ground_state": ["The learned potential PET-MAD, first guess at the structure, which DFT may not use (48 atoms): 22 s on 4 vCPUs (AMD EPYC).", "r²SCAN+rVV10 single point, 2 runs (48 atoms): 9 s (8 k-points) and 20 s (18 k-points, spin-polarised) on 16 vCPUs (AMD EPYC).", "r²SCAN+rVV10 relaxation, 2 runs (48 atoms): 23 s (54 k-points, 2 steps) and 33 s (18 k-points, 9 steps) on 16 vCPUs (AMD EPYC).", "r²SCAN+rVV10 single point with band energies, 3 runs (48 atoms, 18 k-points): from 16 s (bands at 10 k-points) to 38 s (bands at 59 k-points) on 16 vCPUs (AMD EPYC), summing to 73 s.", "r²SCAN+rVV10+SOC single point with band energies (48 atoms, 8 k-points, bands at 11 k-points): 42 s on 16 vCPUs (AMD EPYC).", "Together these used 55 vCPU-minutes."]}}